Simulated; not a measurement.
{"formula": "SrCu2O2", "space_group": "I4_1/amd", "property": "point defect", "of": {"defect": "F on O's site"}, "method": {"name": "HSE06 supercell at one k-point, with the atoms held where r²SCAN left them after a search in PBEsol, and corrected for its size", "program": "VASP 6.6.1, with our DFT code for the band gap and the permittivities, and pydefect 0.10.1 for the correction", "known_error": "Twenty donors' levels were 0.13 eV from measured ones on average, but the eight deeper than 0.1 eV were 0.3 off and the worst 1.2."}, "notes": ["Charges from +1 to −1 were calculated, in a supercell of 50 atoms whose images lie 9.8 Å apart. There, at one mean-value k-point, away from Γ, VASP relaxed eight defect structures with PBEsol, and then, with r²SCAN, the best at each charge that the defect held. A relaxation stops, often at its first step in the second functional, once it is predicted to gain under 4 meV more in the first or 8 meV in the second, and that gain is counted. One that runs out of steps may have up to 50 meV left. The size correction (after Kumagai and Oba) uses a static permittivity of 8.8 to 15.9 by axis.", "Only the nearest neighbours are listed, so longer bonds may be left out.", "The remaining notes are on the crystal's structure and ground state.", "r²SCAN binds monovalent Cu in oxides too weakly against divalent Cu and the metal, by about 0.1 eV for each Cu atom in our test against measurement. So it makes Cu₂O unstable against CuO and Cu, though the real one is stable.", "r²SCAN puts Cu's and Ag's filled d levels too high, so such a compound's gap is typically 0.8 to 1.5 eV too narrow, and can close."], "caution": "Some of these results are doubtful; see the notes after them.", "structure": {"origin_choice": 2, "cell": {"a": 5.459, "c": 9.795}, "sites": [["Sr", "4a", 0, 0.75, 0.125], ["Cu", "8d", 0, 0, 0.5], ["O", "8e", 0, 0.25, 0.1251]], "relaxed_in": "r²SCAN", "starting_structure": "a calculated one from the Materials Project"}, "values": {"host_band_gap_eV": 3.19, "stable_charges": [1, -1], "further_charges_may_be_stable": true, "transition_levels": [{"charges": "+1/-1", "above_valence_band_eV": 2.13, "below_conduction_band_eV": 1.06}]}, "ground_state": {"method": "r²SCAN", "program": "our DFT code", "energy_above_hull_meV_per_atom": 29, "magnetic_order": "none"}, "notes_on_the_results": {"notes": ["VASP then ran HSE06 on three of the defect's structures and on the perfect cell, with the atoms held. Those are the states that were stable in r²SCAN or might become so, and the hybrid hasn't tested any other charge. The valence-band top is the perfect cell's highest level, moved by r²SCAN's step from its k-point to the true top, and the gap of 3.2 eV is HSE06's by our DFT code.", "As the Fermi level rises through the gap, the defect's charge goes from +1 to −1. (+1/−1) lies 2.13 eV above the valence-band top and 1.06 eV below the conduction-band bottom. It takes more than one electron at once, but there the charge 0 lies 0.00 eV higher, so near that a negative U isn't shown.", "Counting from the valence-band top, the study from r²SCAN's energies, in the same gap, has (+1/0) at 1.92 eV; (0/−1) at 2.10 eV.", "At a charge of +1, it has 2 Cu at 1.93 Å and 3 Sr at 2.54 to 2.92 Å, where O had 2 Cu at 1.83 Å and 3 Sr at 2.45 to 2.73 Å. At a charge of −1, it has 3 Sr at 2.27 to 2.67 Å and 3 Cu at 2.49 to 2.68 Å, where O had 2 Cu at 1.83 Å and 3 Sr at 2.45 to 2.73 Å (of which 1 Cu is now 3.06 Å away), and lies 0.9 Å off the site, and 2 Cu atoms have moved 0.7 Å off their sites.", "HSE06 often makes so wide a gap too narrow, by a few tenths of an eV or, in the widest, by over 2 eV, so levels may lie further from one edge or both than is given, and one just inside the true gap may be missed."]}, "run_times": {"this_property": ["Our DFT code, r²SCAN single point (10 atoms, 75 k-points): 5 s on 4 vCPUs (Intel Xeon Platinum 8488C).", "Our DFT code, HSE06 single point (10 atoms, 75 k-points): 12 s on 16 vCPUs (AMD EPYC).", "Our DFT code, r²SCAN single point with band energies (10 atoms, 147 k-points, bands at 4 k-points): 7 s on 4 vCPUs (AMD EPYC).", "Our DFT code, r²SCAN DFPT Γ-point phonons, permittivity and Born charges with their ground state (10 atoms, 5×5×5 k-mesh, further k-points of its own for the field's response): 24 s on 16 vCPUs (AMD EPYC).", "pydefect, finite-size charge corrections, 9 runs: 2 to 3 s each on 4 vCPUs, summing to 23 s.", "Its runs, timed or not, include those on the perfect crystal, and the semilocal search for the defect's structures."]}}